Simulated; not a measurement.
{"formula": "InCr2VO6", "space_group": "R3", "property": "altermagnetism and spin splitting", "method": {"name": "r²SCAN+U (U = 1 eV on Cr and 1 eV on V)", "program": "dft", "known_error": "Its classing of a given order agreed with a second analysis for all 137 antiferromagnets in our tests, so it is as sure as the calculated order and structure."}, "notes": ["These values belong to the calculated collinear order, which may well not be the real one, and another order would have others.", "The remaining notes are on the crystal's structure and ground state.", "In our tests on oxides, the gap in r²SCAN with a U missed measured ones by 0.5 eV on average, and was about as often too wide as too narrow.", "r²SCAN+U can choose the wrong magnetic order, or give one to a crystal that really has none."], "structure": {"cell": {"a": 5.143, "c": 13.78}, "sites": [["In", "3a", 0, 0, 0], ["Cr", "3a", 0, 0, 0.2084], ["Cr", "3a", 0, 0, 0.7143], ["V", "3a", 0, 0, 0.5104], ["O", "9b", 0.0306, 0.3488, 0.7843], ["O", "9b", 0.0584, 0.6983, 0.2796]], "relaxed_in": "r²SCAN+U (U = 1 eV on Cr and 1 eV on V)", "starting_structure": "a calculated one from the Alexandria database"}, "values": {"is_altermagnet": false, "largest_spin_moment_within_a_sphere_μB": 2.45}, "ground_state": {"method": "r²SCAN+U", "program": "dft", "energy_above_hull_meV_per_atom": 40, "magnetic_order": "antiferromagnetic"}, "notes_on_the_results": {"notes": ["In the calculated order, spins are opposed in all of the Cr2–V pairs at 2.81 Å and in all of the Cr1–V pairs at 3.00 Å. An element's sites are numbered as they come in the structure. The real crystal's pattern can be another.", "It isn't an altermagnet, since a translation takes one spin's atoms to the other's, which makes the two spins' bands the same at every k-point. None of the orders that were searched is one."]}}